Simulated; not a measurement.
{"formula": "C8H10N8O4Zn2", "space_group": "C2/c", "property": "Bader charges", "method": {"name": "r²SCAN+rVV10, with Bader's analysis of the density", "program": "our DFT code", "known_error": "In our tests on over 100 crystals, our DFT code's and VASP's mean charges of an element differed by 0.01 e in the median, and by about 0.3 e at most, in perchlorates, where our DFT code's match a calculation with all the electrons."}, "notes": ["Sites are numbered by element in the order of the structure's list, and are given only where an element's atoms differ by 0.05 e or more.", "A Bader charge is not an oxidation state: in a salt it's usually smaller, and in an alloy it also counts how the atoms share the space.", "Our own script averages the atoms' charges, and gives any maximum of the density on a bond between two like atoms of a non-metal or metalloid to those atoms.", "The remaining notes are on the crystal's structure and ground state.", "The gap in r²SCAN+rVV10 is typically 20 to 30% too narrow, by our tests."], "structure": {"cell": {"a": 22.192, "b": 8.283, "c": 9.195, "beta": 111.67}, "sites": [["Zn", "8f", 0.1732, 0.2358, 0.0318], ["C", "8f", 0.007, 0.4166, 0.5365], ["C", "8f", 0.0525, 0.3243, 0.9703], ["C", "8f", 0.1509, 0.0341, 0.7409], ["C", "8f", 0.2496, 0.0019, 0.7657], ["O", "8f", 0.0469, 0.1819, 0.9214], ["O", "8f", 0.1075, 0.3948, 0.0275], ["N", "8f", 0.0869, 0.013, 0.696], ["N", "8f", 0.1861, 0.1413, 0.848], ["N", "8f", 0.1895, 0.055, 0.186], ["N", "8f", 0.2498, 0.3828, 0.1361], ["H", "8f", 0.033, 0.3421, 0.4808], ["H", "8f", 0.0395, 0.4237, 0.6594], ["H", "8f", 0.0611, 0.0879, 0.7379], ["H", "8f", 0.064, 0.0442, 0.0926], ["H", "8f", 0.207, 0.458, 0.7481]], "relaxed_in": "r²SCAN+rVV10", "starting_structure": "a measured one from the Crystallography Open Database"}, "values": {"mean_charges_e": {"Zn": 1.29, "C": 1.11, "O": -1.27, "N": -1.11, "H": 0.25}, "charges_of_unlike_sites_e": {"C1": 0.01, "C2": 1.68, "C3": 1.64, "C4": 1.11, "N1": -1.33, "N2": -0.87, "N3": -1.33, "N4": -0.9, "H1": 0.05, "H2": 0.05, "H3": 0.5, "H4": 0.5, "H5": 0.14}, "mean_basin_volumes_Å3": {"Zn": 11.3, "C": 6.9, "O": 16.8, "N": 14.8, "H": 5.2}}, "ground_state": {"method": "r²SCAN+rVV10", "program": "our DFT code", "energy_above_hull_meV_per_atom": 129, "magnetic_order": "none"}, "notes_on_the_results": {"notes": ["The basins leave out 20% of the cell, where the density is under 0.001 electrons per bohr³."]}, "run_times": {"this_property": ["Our DFT code, r²SCAN+rVV10 single point with Bader charges (64 atoms, 48 k-points): 51 s on 16 vCPUs (AMD EPYC)."]}}